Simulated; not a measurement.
{"property": "core-level binding energies and their shifts (XPS)", "surface": "hydroxylated monoclinic HfO₂(-111), with 2.3 terminal OH and 2.3 bridging OH per nm²", "species": "What this step leaves on the surface.", "step": "First ligand exchange, on hydroxylated monoclinic HfO₂(-111), with 2.3 terminal OH and 2.3 bridging OH per nm²: SiH₃(NSi₂H₆) binds at O–H and loses NSi₂H₆ as disilazane", "equation": "O–H* + SiH₃(NSi₂H₆) → O–SiH₃* + disilazane", "notation": "A star marks what is bound to the surface. NSi₂H₆ is disilylamido.", "molecules": ["SiH₃(NSi₂H₆), trisilylamine (TSA)", "disilazane"], "structure_from": "r²SCAN+rVV10 in our DFT code relaxed it, after a search with a learned potential. In that functional the step's energy is -0.82 eV, where a negative one is downhill. That doesn't show that the step occurs, and the product may have lower forms.", "series": ["Core levels after a step on several surfaces: SiH₃(NSi₂H₆) binds at X–H and loses NSi₂H₆ as disilazane, changing the surface", "Core levels after a step on hydroxylated monoclinic HfO₂(-111), with 2.3 terminal OH and 2.3 bridging OH per nm²: SiH₃L binds at O–H and loses L as HL, changing the ligand L"], "slab": "The slab was cut from the bulk crystal, with 3 trilayers, of which the lowest is held. Water was split on it, at places that were sought with the learned potential PET-MAD and ranked in r²SCAN+rVV10. Its back has the same ending, which is held too. Here its cell has 78 O, 36 Hf, 14 H and Si in all, on 1.31 nm², which makes 0.76 of the added species per nm². A terminal OH can lean over to bridge two Hf at almost no change of energy, so an adsorbate can move it. On the like face of ZrO₂ every OH is bridging.", "definition": "A binding energy is the energy that takes one electron out of that atom's core shell, with the other electrons relaxed and the nuclei held, as in the main line of an X-ray photoelectron spectrum (XPS). It counts from the clean face's vacuum level, with the substrate's own lines held where they are on the clean face, as spectra are aligned in practice. A measured spectrum counts from the sample's Fermi level, and so lies several eV lower, so it's the distances between the lines here, the substrate's included, that compare with one. A shift is this line less the other, so that a positive one is a higher binding energy. Its initial-state part is the change in the depth of the shell's Kohn–Sham level without a hole, and its final-state part is the rest, which is negative where the hole is better screened. Satellites, multiplets and vibrations are left out.", "method": "Plane-wave PAW DFT in VASP 6.6.1, in r²SCAN, HSE06 and PBEsol, all on that one structure, with a cutoff of 450 eV, real-space projectors, Gaussian smearing of 0.05 eV, the Γ point, and the Coulomb kernel cut off across the vacuum. The PAW files are O, Hf_sv_GW, H and Si_GW. Each energy is the difference of two self-consistent total energies, with and without the hole (ΔSCF). The hole is spherical and has no spin, and the rest of the core is frozen. The runs have no spin. The electron leaves the slab. Our own classical correction turns the thin slab, with a hole in every cell, into a thick solid with one hole. It treats the hole as a charge in a layered dielectric (after Komsa and Pasquarello, Phys. Rev. Lett. 110, 095505, 2013), whose permittivity is the slab's own answer to a field in r²SCAN. With a hole the bands' fillings are held, with few or no empty bands, so VASP's warnings of too few bands and of their order are expected. The energy is minimised until a step gains under 3 meV, or for at most 16 steps (twice, if those still gain over 30), in PBEsol from the ground state's orbitals, and then in each other functional from the last one's. That aims at the state which grows out of the ground state, though where the hole pulls an empty level down, electrons can drift into it. Charges are Bader's, from critic2, and count the hole's own. They're only a rough guide to a shift, since a hole makes its atom's basin swell, and the border between two atoms of one element moves easily. So a species' gain of Bader electrons overstates what the hole draws from the slab, most of all where its atom is bonded to the surface. A bond here is a distance within about 0.4 Å of the sum of two covalent radii. For H that is 0.3 Å, so a line's fragment may be named without an H that bridges to the surface.", "scale": "The calculation gives only differences, so each functional is made to match one measured line of each element, which no shift depends on: Si 2p3/2 at 107.1 eV in SiH4 gas (our estimate from the 107.3 eV that Ozaki et al., 2016 give for Si 2p, which we take for the doublet's centre); O 1s at 539.9 eV in H2O gas (as given by Ozaki et al., 2016); Hf 4f7/2 at 14.2 eV from the Fermi level in hafnium (as given by the X-Ray Data Booklet), with HSE06 made to match r²SCAN on HfCl4 gas instead. ", "known_errors": "Our lab check was on OH, water and small molecules on oxides, half of them on TiO₂. r²SCAN missed 14 measured shifts between two lines of one element in one sample by 0.30 eV on average, or 11% of their mean size (HSE06 by 0.31 eV and PBEsol by 0.29 eV), and by 1.1 at most, and had the right sign in 14 of the 14 of 0.2 eV or more. It missed 4 distances between lines of unlike elements by 0.34 eV on average, or 0.16% (HSE06 by 0.26 eV and PBEsol by 0.53 eV), and by 0.5 at most. That met our own marks. It had no case like this one, with such a species on this sort of substrate, so these values' errors may be larger. A transition metal's own line in a compound is less sure: r²SCAN missed 6 measured shifts of Ti, Cr, Fe and Co between gases by 0.45 eV on average, or 18% (HSE06 by 0.30 eV). The scale of Hf is set in a metallic crystal, and carries over to other materials less well. On such scales r²SCAN's binding energies of gases were off from measurements by -0.1 to +0.1 eV for Sn, -1.2 to -0.3 eV for Ti, -1.1 to -0.3 eV for Cr, +0.3 to +0.4 eV for Fe and +0.2 to +0.9 eV for Co (at most 0.3%), and no other element was tested. A distance between such a line and another element's has that error too, and shifts between like compounds should be surer. On the molecules by which we chose the PAW files, r²SCAN's shifts differed on average from those of all-electron PySCF, whose whole core relaxes, by 0.18 eV for Si (7%; 6 molecules; 0.11 eV in the final-state part alone), 0.03 eV for O (2%; 8 molecules; 0.05 eV in the final-state part alone) and 0.04 eV for Hf (2%; 3 molecules; 0.25 eV in the final-state part alone). In tests on a few insulators and semiconductors, a line moved by 0.03 eV on average and 0.16 at most with the holes twice as far apart, at the same coverage (21 holes, in PBEsol); by 0.03 eV on average and 0.10 at most with a thicker slab (9 holes, in PBEsol); by 0.01 eV on average and 0.08 at most with a finer k-mesh (15 holes, in PBEsol); by 0.03 eV on average and 0.13 at most with a cutoff of 600 eV and exact projectors (9 holes, in r²SCAN). Between our thin slabs of one compound, the distance of the substrate's own lines from each other varies by up to about 0.4 eV (0.7 in SrTiO₃). No shift of a surface species from a free molecule was checked against measurements, and such a one also has the error of the face's vacuum level. The lines are for this coverage, and include the field of the species in the other cells. In three PBEsol tests outside metals, a quarter of the coverage moved a line by 0.14 to 0.37 eV, or 14 to 27% of the species' change to the vacuum level. A line also depends on its structure: bonds 0.02 Å shorter moved one molecule's Hf 4f by 0.22 eV.", "doubts_on_the_structure": ["Each line's atom is described by its bonds in the structure that was used."], "substrate": {"about": "Its own lines are of a hole on one atom near the clean slab's middle, which is only 5 Å under its outermost atoms, moved by their initial-state shifts to the mean of that element's atoms there.", "binding_energy_eV": {"Hf 4f7/2": {"r²SCAN": 21.33, "HSE06": 21.31, "PBEsol": 20.97}, "O 1s": {"r²SCAN": 535.2, "HSE06": 535.2, "PBEsol": 535.35}}, "standard_deviation_of_those_atoms'_levels_in_r²SCAN_eV": {"Hf": 0.05, "O": 0.21}, "electronic_permittivity_in_the_slab's_middle_in_r²SCAN": 4.5, "change_of_the_vacuum_level_from_the_clean_face's_in_r²SCAN_eV": 0.22}, "lines": [{"line": "Si 2p3/2", "atom": "Si1", "which_is": "Si in SiH3, bonded to 3 H, and to 2 O of the surface", "atoms_like_it_with_itself": 1, "bond_lengths_ang": {"H": [1.48, 1.61, 1.72], "surface O": [1.64, 1.71]}, "height_over_the_clean_face's_outermost_heavy_atom_ang": 0.2, "binding_energy_eV": {"r²SCAN": 106.24, "HSE06": 106.31, "PBEsol": 106.11}, "shifts": [{"from": "free SiH3(NSi2H6)'s Si bonded to 3 H and N", "eV": {"r²SCAN": -0.92, "HSE06": -0.84, "PBEsol": -1.0}, "initial-state_part_in_r²SCAN_eV": 0.48, "final-state_part_in_r²SCAN_eV": -1.4}], "in_r²SCAN": {"bader_charge_without_and_with_the_hole_e": [2.91, 2.45], "species'_gain_of_bader_electrons_with_the_hole": 0.52, "correction_for_the_hole's_images_already_included_eV": 2.46}}, {"line": "O 1s", "atom": "O2", "which_is": "surface O bonded to 3 Hf, and to Si of the species", "atoms_like_it_with_itself": 1, "bond_lengths_ang": {"Hf": [2.18, 2.22, 2.42], "species Si": [1.71]}, "height_over_the_clean_face's_outermost_heavy_atom_ang": -1.4, "binding_energy_eV": {"r²SCAN": 535.8, "HSE06": 535.8, "PBEsol": 535.9}, "shifts": [{"from": "the substrate's own line", "eV": {"r²SCAN": 0.6, "HSE06": 0.61, "PBEsol": 0.56}, "initial-state_part_in_r²SCAN_eV": 0.15, "final-state_part_in_r²SCAN_eV": 0.45}], "in_r²SCAN": {"bader_charge_without_and_with_the_hole_e": [-1.5, -0.91], "correction_for_the_hole's_images_already_included_eV": 2.33}}, {"line": "Hf 4f7/2", "atom": "Hf3", "which_is": "surface Hf bonded to H and 6 O", "atoms_like_it_with_itself": 2, "bond_lengths_ang": {"H": [2.01], "O": [2.01, 2.08, 2.14, 2.15, 2.18, 2.22]}, "height_over_the_clean_face's_outermost_heavy_atom_ang": -1.6, "binding_energy_eV": {"r²SCAN": 21.27, "HSE06": 21.24, "PBEsol": 20.91}, "shifts": [{"from": "the substrate's own line", "eV": {"r²SCAN": -0.06, "HSE06": -0.07, "PBEsol": -0.06}, "initial-state_part_in_r²SCAN_eV": -0.15, "final-state_part_in_r²SCAN_eV": 0.09}], "in_r²SCAN": {"bader_charge_without_and_with_the_hole_e": [2.6, 2.72], "range_of_the_like_atoms'_initial-state_shifts_from_this_one_eV": [0.0, 0.13], "correction_for_the_hole's_images_already_included_eV": 2.29}}, {"line": "O 1s", "atom": "O4", "which_is": "surface O bonded to Hf, and to Si of the species", "atoms_like_it_with_itself": 1, "bond_lengths_ang": {"Hf": [2.03], "species Si": [1.64]}, "hydrogen_bonds": ["accepted from O, 2.21 Å from the H"], "height_over_the_clean_face's_outermost_heavy_atom_ang": 0.0, "binding_energy_eV": {"r²SCAN": 535.35, "HSE06": 535.33, "PBEsol": 535.46}, "shifts": [{"from": "the substrate's own line", "eV": {"r²SCAN": 0.14, "HSE06": 0.14, "PBEsol": 0.11}, "initial-state_part_in_r²SCAN_eV": -0.45, "final-state_part_in_r²SCAN_eV": 0.59}], "in_r²SCAN": {"bader_charge_without_and_with_the_hole_e": [-1.46, -0.84], "correction_for_the_hole's_images_already_included_eV": 2.42}}], "agreement_of_the_functionals": {"shifts_whose_sign_they_agree_on": 3, "shifts_whose_sign_they_disagree_on": 0, "other_shifts_within_0.1_eV_of_zero_in_one_or_more": 1, "their_mean_span": "0.06 eV, or 14% of the shifts' mean size"}, "clean_face's_top_atoms'_binding_energies_in_r²SCAN_eV": ["O bonded to H and Hf, 0.0 Å deep: 535.96", "Hf bonded to 7 O, 1.9 Å deep: 21.28", "Hf bonded to 7 O, 2.2 Å deep: 21.59", "O bonded to H and 2 Hf, 0.6 Å deep: 536.22", "O bonded to 3 Hf, 1.3 Å deep: 534.75", "O bonded to 3 Hf, 1.2 Å deep: 535.15", "Hf bonded to 6 O, 1.9 Å deep: 21.52", "O bonded to 4 Hf, 2.8 Å deep: 535.51", "O bonded to 3 Hf, 2.0 Å deep: 534.75", "O bonded to 3 Hf, 1.7 Å deep: 535.11", "O bonded to 3 Hf, 3.2 Å deep: 535.19"], "structure": {"about": "In Å, with z along the outward normal. The atoms with lines are numbered, and the rest of the species and the slab's nearest atoms follow.", "cell_ang": [[11.87, 0.0, 0.0], [-4.945, 11.033, 0.0], [0.0, 0.0, 23.0]], "atoms": ["Si1 0.00 0.00 0.00", "O2 0.47 0.04 -1.64", "Hf3 1.24 2.11 -1.85", "O4 -1.62 0.07 -0.23", "H 0.30 -1.58 -0.04", "H 0.54 0.11 1.38", "H 0.34 1.68 -0.11", "O 2.50 3.64 -2.20", "Hf -1.85 0.48 -2.20", "O 2.22 1.07 -3.36", "O -0.56 2.04 -3.00", "O 2.95 1.25 -0.87", "Hf 0.75 -2.07 -2.09", "O 0.16 3.96 -1.43", "H -2.80 -1.80 -0.38", "O -0.52 -3.62 -1.41", "O -1.32 -1.50 -2.82", "H 3.46 1.97 -0.42", "O 2.75 -1.43 -1.94", "O -3.77 -0.07 -2.12", "O -3.34 -2.46 -0.85", "O -2.90 2.31 -2.01", "O 0.77 -2.20 -4.10", "Hf 3.93 0.20 -2.45", "Hf 1.39 5.46 -2.17", "Hf -1.63 3.89 -2.46", "O 1.85 -3.82 -2.21", "O 1.11 2.61 -5.34"]}, "run_times": ["the ground state of a slab in VASP, in PBEsol and then r²SCAN and then HSE06, with its answer to a field (129 atoms): 3,261 s on 16 vCPUs (Intel Xeon).", "a core hole of a slab in VASP, in PBEsol and then r²SCAN and then HSE06, 4 runs (129 atoms): 1,571 to 2,757 s each on 16 vCPUs (AMD EPYC, Intel Xeon)."]}